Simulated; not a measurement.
{"formula": "LiY3Si2O8F2", "space_group": "C2/c", "property": "Seebeck coefficient against doping and temperature", "of": {"carriers": "electrons"}, "method": {"name": "Boltzmann equation at a constant relaxation time, on HSE06's bands with spin–orbit coupling, as our own script fitted them to its levels and r²SCAN's", "program": "The DFT code and BoltzTraP2 26.3.1", "known_error": "In our only tests with gaps over 1 eV in r²SCAN, on three oxides and TiCoSb, whose gaps reach 2.2 eV, it fell short of all 14 measured coefficients, typically by a third. Our checks add no k-points between the lines that a note describes, so a value can occasionally be off by several times what they show, above all where many bands cross near an edge, as in a supercell."}, "notes": ["Each mass is that of one parabolic band with as many electrons and the same conductivity or Seebeck coefficient.", "The values without an axis are for grains of all orientations side by side. In so low a symmetry the axes are the conductivity's principal ones, which are found anew at each doping and temperature.", "While one sign of carrier conducts, the coefficient depends on how the relaxation time changes with energy, and not on its length. The second set of values has scattering in proportion to the density of states, which in doped crystals missed measurements by more, nearly always falling short, and sometimes had the wrong sign.", "The highest power factor is sought among the dopings of 10¹⁷ to 10²¹ per cm³ that give the coefficient the carriers' own sign, and leave the Fermi level within 0.5 eV of the gap.", "Doping only moves the Fermi level in the static crystal's bands, which is crude at 10²¹ per cm³. Phonon drag and polarons are left out, and whether the crystal can be so doped or so heated isn't calculated.", "The remaining notes are on the crystal's structure and ground state.", "The gap in r²SCAN is typically 20 to 30% too narrow, by our tests."], "values": {"net_doping_per_cm3": [1e+18, 1e+19, 1e+20, 1e+21], "seebeck_coefficient_microvolt_per_K": {"300 K": [-452, -258, -95, -23], "600 K": [-547, -351, -168, -54], "900 K": [-618, -420, -231, -85]}, "seebeck_coefficient_with_scattering_by_density_of_states_microvolt_per_K": {"300 K": [-400, -207, -50, 71], "600 K": [-485, -288, -103, 50], "900 K": [-547, -349, -157, 14]}, "seebeck_coefficient_by_axis_microvolt_per_K": {"best conducting": {"300 K": [-449, -255, -102, -56], "600 K": [-565, -369, -192, -95], "900 K": [-650, -452, -265, -123]}, "second": {"300 K": [-455, -261, -93, 9], "600 K": [-539, -342, -157, -10], "900 K": [-599, -401, -209, -40]}, "third": {"300 K": [-451, -257, -92, 22], "600 K": [-536, -339, -151, -4], "900 K": [-594, -396, -203, -39]}}, "conductivity_over_relaxation_time_1e18_per_ohm_m_s": {"300 K": [0.035, 0.35, 3.1, 11], "600 K": [0.027, 0.27, 2.4, 9.8], "900 K": [0.018, 0.18, 1.6, 8.1]}, "conductivity_over_relaxation_time_by_axis_1e18_per_ohm_m_s": {"best conducting": {"300 K": [0.036, 0.36, 3.2, 18], "600 K": [0.029, 0.29, 2.6, 16], "900 K": [0.021, 0.21, 2.0, 13]}, "second": {"300 K": [0.035, 0.35, 3.1, 9.1], "600 K": [0.027, 0.27, 2.3, 7.5], "900 K": [0.016, 0.16, 1.4, 6.0]}, "third": {"300 K": [0.035, 0.34, 3.0, 6.6], "600 K": [0.026, 0.26, 2.2, 6.2], "900 K": [0.016, 0.15, 1.3, 5.2]}}, "fermi_level_above_the_conduction_band_bottom_eV": {"300 K": [-0.07, -0.01, 0.09, 0.29], "600 K": [-0.21, -0.09, 0.05, 0.25], "900 K": [-0.39, -0.21, -0.02, 0.21]}, "conductivity_mass_in_electron_masses": {"300 K": [0.8, 0.81, 0.92, 2.5], "600 K": [1.0, 1.0, 1.2, 2.9], "900 K": [1.6, 1.6, 1.8, 3.5]}, "seebeck_mass_in_electron_masses": {"300 K": [0.72, 0.72, 0.73, 0.76], "600 K": [0.76, 0.76, 0.78, 0.91], "900 K": [0.87, 0.87, 0.89, 1.0]}, "highest_power_factor_over_relaxation_time_1e10_W_per_m_K2_s": {"300 K": 3.1, "600 K": 6.7, "900 K": 9.2}, "doping_at_that_power_factor_per_cm3": {"300 K": 4e+19, "600 K": 1e+20, "900 K": 2e+20}, "seebeck_coefficient_at_that_power_factor_microvolt_per_K": {"300 K": -145, "600 K": -163, "900 K": -174}, "gap_of_these_bands_eV": 7.16}, "structure": {"cell": {"a": 17.666, "b": 4.882, "c": 11.624, "beta": 131.18}, "sites": [["Li", "4c", 0.25, 0.25, 0], ["Y", "4e", 0, 0.7147, 0.25], ["Y", "8f", 0.1237, 0.2978, 0.5917], ["Si", "8f", 0.1405, 0.2736, 0.2948], ["O", "8f", 0.036, 0.4142, 0.1401], ["O", "8f", 0.1324, 0.0579, 0.7876], ["O", "8f", 0.1495, 0.4219, 0.4298], ["O", "8f", 0.2243, 0.3954, 0.2908], ["F", "8f", 0.0748, 0.1086, 0.9792]], "relaxed_in": "r²SCAN", "starting_structure": "a measured one from the Crystallography Open Database"}, "ground_state": {"method": "r²SCAN", "program": "dft", "energy_above_hull_meV_per_atom": 0, "magnetic_order": "none"}, "notes_on_the_results": {"notes": ["The bands are r²SCAN's, corrected by a fit to HSE06's own levels at 37 k-points. Near the edges the fit misses a point that is left out of it by about 1 meV, on average.", "The bands have a gap of 7.16 eV, against a gap of 6.02 eV in r²SCAN with spin–orbit coupling.", "Within 0.3 eV of their bottom, the conduction bands have minima at Γ (one valley).", "The sums count the calculated bands' states within 1.2 eV of the band edges, with BoltzTraP2's limit on the Fermi function's argument (fd._FD_XMAX) set to 60. For the second set, our script finds the mean squared velocity at each energy in bins of 0.005 meV, on up to eight randomly shifted k-meshes.", "BoltzTraP2 interpolated the bands from 272 k-points that symmetry leaves distinct, and misses further points near the edges by about 1 meV. The crystal's lattice planes lie up to 8.8 Å apart, so each k-point near a band edge was put on a line of 12 across the zone, at right angles to those planes. As a check, the sums were repeated with lines of half as many, and with a Fourier series that is smoother from one line to the next, each time with other random shifts. That changes the given tables of Seebeck coefficients and conductivities by 2% or less, with a coefficient's size taken as at least 86 μV/K and at most 500."]}, "run_times": {"this_property": ["r²SCAN+SOC single point with band energies, 4 runs (32 atoms, 24 k-points): from 13 s (bands at 7 k-points) to 51 s (bands at 36 k-points) on 16 vCPUs, summing to 2.4 min.", "Gaussian-process model of a hybrid's correction to the bands, 3 runs: 2 s each on 4 vCPUs (AMD EPYC), summing to 6 s.", "HSE06+SOC single point with band energies, 5 runs (32 atoms, 16 k-points, bands at 6 k-points, light settings): 2.2 to 3.2 min each on 32 vCPUs (Intel Xeon), summing to 14 min.", "r²SCAN+SOC single point with band energies, 3 runs (32 atoms, 24 k-points): from 1.9 min (bands at 71 k-points) to 2.9 min (bands at 70 k-points) on 16 vCPUs (Intel Xeon), summing to 7.6 min.", "BoltzTraP2, band interpolation and Boltzmann transport, 3 runs (32 atoms, 22 bands): from 28 s (140 irreducible k-points) to 39 s (272 irreducible k-points) on 4 vCPUs (AMD EPYC), summing to 97 s.", "BoltzTraP2, band interpolation and search for valleys (32 atoms, 22 bands, 66 irreducible k-points): 4 s on 4 vCPUs (AMD EPYC).", "Together these used 10 vCPU-hours."]}}